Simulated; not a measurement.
{"formula": "ZrNiZn5", "space_group": "P4/mmm", "property": "optical response and colour of a metal", "method": {"name": "r²SCAN", "program": "dft", "known_error": "In our tests on 21 metals, its reflectance near 633 nm missed the measured one by 4 percentage points in the median, but by 19 to 28 in copper, TiN and AuAl₂, and in an earlier test by 38 in VN."}, "notes": ["The spectrum is that of independent particles, without local fields or spin–orbit coupling. The free electrons' damping isn't calculated, but taken as 0.1 eV. The transitions between bands are smeared by 0.1 eV, and their lifetimes, which would smooth peaks and dips, are left out.", "A reflectance is a flat surface's at normal incidence, and the colour is that of its mirror reflection in daylight. They and ε are means over polarisations. The film is free-standing and has that mean ε, and the sunlight is AM1.5G. The sphere is far smaller than the wavelength, and a value for a range is a mean over photon energy.", "The lowest plasmon is taken as the first energy at which ε₁ rises through zero with an ε₂ under 2, or under 5 if that zero is sharp. The strongest peak of energy loss can lie far higher. Over 8 eV ε₁ often grazes zero, so the plasmon can be many eV wide, and another zero could have counted. Its energy hasn't been tested against measurement."], "values": {"unscreened_plasma_energy_of_free_electrons_eV": 4.77, "least_unscreened_plasma_energy_over_polarisations_eV": 4.7, "polarisation_of_plasmon_and_onset": "none, as they are those of the mean ε", "lowest_plasmon_eV": 13.98, "interband_onset_eV": null, "reflectance_percent": {"450 nm": 44, "550 nm": 49, "633 nm": 47, "650 nm": 48}, "permittivity_at_633_nm": {"ε1": -1.0, "ε2": 12}, "interband_ε2": {"0.5 eV": 64, "0.75 eV": 37, "1 eV": 23, "1.25 eV": 22, "1.5 eV": 18, "2 eV": 12, "3 eV": 13, "5 eV": 6.9}, "plasmonic_quality_−ε1/ε2_at_633_nm": 0.08, "colour_CIELAB": {"L*": 75, "a*": -4, "b*": 4, "C*": 5}, "sunlight_absorbed_by_an_opaque_piece_percent": 42, "daylight_through_a_10_nm_film_percent": 33, "width_of_hyperbolic_range_eV": 0.0, "absorption_of_a_small_sphere_in_water_um2_per_um3": {"400 to 700 nm": 18, "700 to 1350 nm": 7.4}, "mean_interband_ε2_from_800_to_2500_nm": 30}, "structure": {"cell": {"a": 4.139, "c": 6.351}, "sites": [["Zr", "1a", 0, 0, 0], ["Ni", "1b", 0, 0, 0.5], ["Zn", "1c", 0.5, 0.5, 0], ["Zn", "4i", 0, 0.5, 0.299]], "relaxed_in": "r²SCAN", "starting_structure": "a calculated one from the Alexandria database"}, "ground_state": {"method": "r²SCAN", "program": "dft", "energy_above_hull_meV_per_atom": 40, "magnetic_order": "none"}, "notes_on_the_results": {"notes": ["The free electrons' plasma energy is 4.77 eV (4.8 across c and 4.7 along c). The mean ε₁ first rises through zero at 2.04 eV, but with an ε₂ of 13 that is too damped to count as a plasmon. The lowest zero that is sharp, or has little loss, is the plasmon at 13.98 eV.", "Up to 8 eV, the mean ε₂ of the transitions between bands has a local peak of 8.8 at 5.3 eV. It is already over 1 at 0.3 eV, the lowest energy that is looked at, so no onset is given. A clear window, in which it stays under 1 just above the plasmon, is looked for only where the plasmon lies under 5 eV.", "At 633 nm, by axis, ε is 2.9 + 10i across c and −8.8 + 16i along c. Depending on the polarisation, it reflects 38% across c and 63% along c, a contrast of 25 points.", "Between 0.5 and 5 eV, a small sphere of it in water absorbs with its most prominent peak at 4.73 eV, where its cross-section for each volume is 68 μm² per μm³ and ε is −2.8 + 7.1i for the polarisation that absorbs most. The sphere's plasmon needs ε₁ near −3.5 and a small ε₂.", "From 1.81 eV to 3.09 eV, ε₁ is negative for one polarisation and positive for another, and that is the widest of several such stretches. But to count as hyperbolic it has to be larger in size than ε₂ in both, and no such range is 0.05 eV wide. Within that stretch it comes nearest at 2.12 eV, where ε is 5.6 + 12i across c and −8.7 + 14i along c."]}, "run_times": {"this_property": ["r²SCAN single point with independent-particle optics (7 atoms, 576 k-points, 92 bands, k·p interpolation between the k-points): 39 s on 4 vCPUs (AMD EPYC)."]}}